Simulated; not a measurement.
{"material": "amorphous SiO₂/largely crystalline HfO₂ with an oxide layer of 75% Pm and 25% W", "family": "dipole layers between amorphous silica and largely crystalline hafnia", "design": {"dopant": "W", "codopant": "Pm", "share": 75}, "added_cations_1e14_per_cm2": {"Pm": 5.44, "W": 1.81}, "method": "Learned potentials made this structure. NEP89 quenched the two films, and PET-MAD relaxed them, and then, with every mass set to 25 u, melted the middle of the stack at 5000 K, held it at 3200 K for 4.5 ps, cooled it to 1400 K in 9 ps and then to 100 K, and relaxed it. r²SCAN in our DFT code at 500 eV (PAW, Γ point, dipole correction) then relaxed it for up to 12 steps, towards 0.12 eV/Å. Atoms tagged 0 stayed where the potentials put them, and those tagged 2 moved as one body. The undoped stacks' and crystalline oxides' values were calculated beforehand in our DFT code, with the same PAW files. A threshold shift is the vacuum step of a blank, which is the same stack with a layer of HfO₂, less this stack's. The learned potential is poor for open 4f shells, so it melted La in place of Pm, and only the DFT relaxation tells the two apart. There Pm is trivalent, with its 4f electrons held in the core, so their levels are left out of the gap.", "check_against_measurements": "This method missed its check: for six elements, differences between mean shifts were 0.32 V off, where 0.25 was allowed and predicting no change gives 0.44. That supports a large change's direction, and not its size. The other quantities are unchecked. No measured shift was compared for Pm. No measured shift was compared for W.", "limits": "There is no silicon channel, gate metal or fixed charge, and the layer was put at the interface by hand. The potentials have no explicit long-range electrostatics. PET-MAD's energies favour large dipoles more than r²SCAN's do, so it probably exaggerates differences between layers. The slab's free faces can set its gap. The melt's height is fixed by an assumed volume for each oxide, which the added thickness mostly repeats.", "note": "This is one small glass. Its step scatters from glass to glass by 0.6 to 1.2 V, depending on the layer, so only the mean of many is a prediction. A state's shares are as our DFT code divides it among the atoms, and another division would give other shares.", "caution": "Some of these results are doubtful; see the notes after them.", "zero_of_the_shifts": "The blank only adds HfO₂ to HfO₂, which should shift nothing, yet its vacuum step lies 0.26 ± 0.05 V from that of the stack with no layer, for an unknown cause. So the zero of these shifts is unsure by about that much, and those from the blank were mostly more negative than the measured ones.", "threshold_shift_of_all_cells_V": {"mean": -0.418, "standard_error": 0.075, "cells": 128, "mean_from_the_stack_with_no_layer": -0.153}, "r2SCAN": {"vacuum_step_hafnia_less_silica_eV": -1.236, "slab_gap_eV": 3.249, "highest_filled_state_shares": {"Si": 0.0, "O": 0.93, "Hf": 0.05, "Pm": 0.02, "W": 0.0}, "lowest_empty_state_shares": {"Si": 0.02, "O": 0.38, "Hf": 0.01, "Pm": 0.04, "W": 0.56}, "threshold_shift_V": -0.272, "largest_force_left_eV_per_angstrom": 0.071, "dopants": {"Pm": {"effective_coordination_number": 5.22, "oxygen_bond_angstrom": 2.335, "share_of_its_oxygens_on_Si": 0.38, "share_of_its_oxygens_on_Hf": 0.38}, "W": {"effective_coordination_number": 4.56, "oxygen_bond_angstrom": 1.838, "share_of_its_oxygens_on_Si": 0.2, "share_of_its_oxygens_on_Hf": 0.3}}, "Si_O_Si_bridges": 44, "oxygens_on_one_Si": 8, "O_O_bonds": 0}, "structure_from_the_learned_potentials": {"cell_angstrom": [10.5, 10.5, 30.0], "elements": "Si O O O O O O Si O Si O O Si O Si Si O O O O O O O Si O Si Si Si O Si O O Si O Si O O O Si Si O O O O O O Si Si O O O O O O Si Si O O O O O Si Si O O O O Si O Si O Si O Hf Hf O Hf Hf Hf O O Hf Hf O O Hf Hf O Hf O O O O O O O Hf O Hf Hf O O O Hf O O O O O O Hf O O Hf O O O Hf O O O Hf O O O Hf O Hf O O O O O O O Hf Hf O Hf Hf O O O O O O O O Pm O O Pm O O O W O O Pm W O O Pm Pm O O Pm", "tags": "00010101010100010110011010101001110000010110100111100011001011001011111012222121222122121121212221111221221122111111122222211221112121211221211111111111111111111111111", "positions_angstrom": [[4.192, 7.309, 6.392], [10.113, 2.678, 7.068], [5.676, 0.878, 5.27], [4.206, 4.807, 12.353], [7.445, 2.252, 6.775], [3.818, 7.432, 12.153], [2.158, 2.069, 6.546], [4.784, 8.728, 11.751], [2.629, 6.923, 6.164], [1.412, 2.326, 12.653], [1.363, 6.406, 8.492], [0.718, 5.813, 14.576], [7.486, 5.762, 8.726], [6.693, 7.176, 8.613], [5.198, 10.013, 6.089], [8.399, 0.315, 9.977], [8.448, 8.192, 6.525], [7.767, 5.406, 10.301], [1.328, 8.189, 10.363], [10.499, 6.681, 6.124], [5.989, 3.708, 5.402], [7.808, 2.574, 13.363], [2.271, 5.736, 10.866], [3.377, 1.341, 7.342], [0.101, 8.681, 12.933], [1.363, 6.176, 6.864], [6.732, 9.446, 13.713], [5.959, 2.256, 6.152], [4.014, 10.064, 12.053], [1.162, 3.162, 7.228], [6.44, 9.789, 7.11], [9.146, 5.454, 12.727], [1.183, 6.646, 10.052], [9.487, 10.158, 11.044], [8.837, 1.728, 7.372], [5.156, 6.067, 6.032], [8.263, 9.516, 8.928], [6.666, 4.734, 7.772], [5.213, 7.354, 9.23], [10.336, 4.814, 13.667], [4.788, 8.552, 5.485], [5.555, 2.554, 12.125], [4.776, 6.06, 10.094], [4.737, 2.256, 7.252], [7.318, 0.901, 11.091], [1.644, 3.34, 8.783], [6.424, 5.077, 6.178], [6.807, 1.63, 12.487], [6.306, 0.5, 13.559], [3.001, 2.548, 12.971], [0.8, 1.068, 13.414], [8.926, 6.031, 8.042], [8.643, 1.626, 8.98], [3.774, 10.405, 6.758], [4.126, 3.221, 12.014], [8.923, 6.098, 11.248], [4.245, 7.67, 7.989], [7.83, 5.786, 5.677], [5.164, 8.641, 10.183], [1.404, 4.589, 6.541], [0.661, 3.739, 12.779], [9.24, 8.944, 12.155], [8.938, 6.659, 6.532], [8.978, 0.225, 6.76], [6.342, 8.894, 15.145], [2.813, 1.052, 8.839], [10.301, 5.942, 10.477], [2.384, 2.33, 9.79], [1.431, 1.824, 11.029], [3.76, 5.999, 11.369], [8.554, 7.67, 11.447], [8.029, 9.513, 7.318], [4.358, 6.751, 20.709], [9.556, 1.389, 24.304], [4.308, 9.222, 23.203], [0.809, 7.783, 24.727], [6.056, 1.387, 24.304], [9.519, 5.663, 20.635], [9.556, 6.638, 24.303], [6.049, 4.204, 19.085], [2.558, 8.105, 22.91], [7.805, 9.225, 23.206], [2.557, 6.635, 24.3], [4.384, 4.244, 21.088], [0.803, 5.342, 24.669], [0.807, 3.972, 23.201], [7.789, 2.943, 19.5], [7.802, 5.345, 24.676], [7.858, 8.252, 19.327], [0.944, 9.453, 20.908], [7.808, 2.537, 24.73], [1.592, 0.899, 16.384], [6.057, 2.858, 22.915], [0.816, 7.905, 17.034], [7.808, 7.786, 24.731], [4.306, 7.783, 24.729], [7.805, 3.975, 23.204], [2.049, 9.116, 14.576], [9.581, 0.425, 20.593], [6.04, 0.355, 20.605], [7.763, 9.504, 21.011], [2.557, 2.855, 22.909], [4.304, 2.534, 24.728], [4.345, 8.107, 19.158], [7.802, 0.096, 24.679], [9.545, 0.136, 22.719], [7.808, 6.771, 20.832], [7.759, 4.224, 21.092], [0.809, 2.534, 24.728], [2.552, 0.131, 22.718], [2.542, 5.702, 20.607], [9.515, 6.962, 18.917], [6.169, 6.963, 18.935], [2.517, 0.349, 20.631], [4.325, 7.532, 17.137], [2.385, 1.732, 19.016], [7.225, 2.221, 16.061], [0.807, 9.222, 23.202], [9.555, 8.11, 22.915], [6.052, 0.134, 22.719], [0.803, 0.092, 24.671], [4.306, 3.972, 23.202], [2.553, 5.381, 22.717], [7.796, 1.524, 20.934], [9.372, 4.346, 19.106], [6.057, 6.635, 24.303], [6.051, 5.384, 22.717], [6.074, 5.616, 20.593], [2.794, 9.823, 18.736], [0.728, 6.777, 20.735], [4.307, 0.092, 24.674], [6.252, 1.648, 18.927], [6.058, 8.108, 22.915], [5.996, 9.53, 19.041], [9.544, 5.385, 22.718], [4.327, 3.062, 19.343], [0.713, 3.075, 19.283], [9.556, 2.859, 22.915], [2.557, 1.386, 24.302], [0.686, 8.164, 19.143], [4.306, 5.341, 24.673], [0.795, 1.506, 20.851], [9.488, 1.838, 19.047], [0.75, 4.268, 21.003], [9.573, 9.542, 19.108], [4.308, 1.533, 20.676], [4.206, 10.244, 16.562], [7.716, 8.493, 17.296], [10.128, 5.415, 16.904], [9.483, 3.962, 14.787], [2.677, 4.276, 19.216], [6.489, 0.068, 16.927], [7.862, 4.868, 16.476], [2.509, 7.189, 19.116], [4.247, 9.479, 20.989], [3.016, 0.788, 17.387], [8.353, 9.478, 13.446], [6.182, 4.543, 14.574], [0.172, 9.957, 15.042], [7.59, 3.626, 15.046], [3.652, 3.051, 10.463], [4.092, 2.258, 17.328], [1.806, 9.804, 11.786], [6.38, 6.826, 16.472], [0.791, 3.721, 17.424], [6.144, 8.488, 12.576], [2.52, 7.33, 15.615]]}, "structure_after_r2SCAN": {"cell_angstrom": [10.5, 10.5, 30.0], "elements": "Si O O O O O O Si O Si O O Si O Si Si O O O O O O O Si O Si Si Si O Si O O Si O Si O O O Si Si O O O O O O Si Si O O O O O O Si Si O O O O O Si Si O O O O Si O Si O Si O Hf Hf O Hf Hf Hf O O Hf Hf O O Hf Hf O Hf O O O O O O O Hf O Hf Hf O O O Hf O O O O O O Hf O O Hf O O O Hf O O O Hf O O O Hf O Hf O O O O O O O Hf Hf O Hf Hf O O O O O O O O Pm O O Pm O O O W O O Pm W O O Pm Pm O O Pm", "tags": "00010101010100010110011010101001110000010110100111100011001011001011111012222121222122121121212221111221221122111111122222211221112121211221211111111111111111111111111", "positions_angstrom": [[4.192, 7.309, 6.392], [10.113, 2.678, 7.068], [5.676, 0.878, 5.27], [4.184, 4.783, 12.373], [7.445, 2.252, 6.775], [3.994, 7.423, 12.224], [2.158, 2.069, 6.546], [4.778, 8.804, 11.674], [2.629, 6.923, 6.164], [1.336, 2.235, 12.594], [1.363, 6.406, 8.492], [0.844, 5.762, 14.321], [7.486, 5.762, 8.726], [6.693, 7.176, 8.613], [5.198, 10.013, 6.089], [8.395, 0.32, 9.976], [8.448, 8.192, 6.525], [7.804, 5.383, 10.282], [1.443, 8.279, 10.331], [10.499, 6.681, 6.124], [5.989, 3.708, 5.402], [7.791, 2.734, 13.234], [2.326, 5.84, 10.888], [3.377, 1.341, 7.342], [0.105, 8.556, 12.848], [1.363, 6.176, 6.864], [6.792, 9.477, 13.559], [5.959, 2.256, 6.152], [3.986, 10.105, 12.03], [1.162, 3.162, 7.228], [6.44, 9.789, 7.11], [9.131, 5.456, 12.678], [1.246, 6.739, 10.048], [9.484, 10.157, 11.035], [8.837, 1.728, 7.372], [5.156, 6.067, 6.032], [8.263, 9.516, 8.928], [6.666, 4.734, 7.772], [5.213, 7.354, 9.23], [10.38, 4.764, 13.497], [4.788, 8.552, 5.485], [5.46, 2.485, 12.17], [4.838, 6.058, 10.12], [4.737, 2.256, 7.252], [7.322, 0.938, 11.09], [1.644, 3.34, 8.783], [6.424, 5.077, 6.178], [6.808, 1.691, 12.462], [6.468, 0.571, 13.628], [2.902, 2.531, 12.985], [0.704, 0.974, 13.326], [8.926, 6.031, 8.042], [8.643, 1.626, 8.98], [3.774, 10.405, 6.758], [4.048, 3.195, 12.045], [8.943, 6.12, 11.203], [4.245, 7.67, 7.989], [7.83, 5.786, 5.677], [5.044, 8.682, 10.095], [1.404, 4.589, 6.541], [0.581, 3.655, 12.556], [9.254, 8.918, 12.104], [8.938, 6.659, 6.532], [8.978, 0.225, 6.76], [6.224, 8.799, 14.86], [2.813, 1.052, 8.839], [10.357, 6.05, 10.496], [2.366, 2.303, 9.785], [1.438, 1.695, 10.991], [3.824, 6.013, 11.394], [8.518, 7.674, 11.397], [8.029, 9.513, 7.318], [4.499, 6.676, 20.19], [9.683, 1.308, 23.805], [4.436, 9.142, 22.704], [0.937, 7.703, 24.229], [6.184, 1.307, 23.806], [9.632, 5.591, 20.142], [9.683, 6.558, 23.804], [6.174, 4.136, 18.583], [2.685, 8.025, 22.412], [7.933, 9.145, 22.708], [2.685, 6.554, 23.801], [4.528, 4.173, 20.6], [0.931, 5.262, 24.171], [0.934, 3.891, 22.703], [7.907, 2.869, 18.967], [7.929, 5.264, 24.178], [7.995, 8.217, 18.813], [1.074, 9.374, 20.447], [7.935, 2.457, 24.231], [1.594, 0.759, 16.022], [6.185, 2.777, 22.416], [0.908, 7.875, 16.536], [7.936, 7.706, 24.232], [4.434, 7.703, 24.23], [7.933, 3.894, 22.706], [2.174, 9.064, 14.193], [9.701, 0.383, 20.103], [6.141, 0.28, 20.113], [7.875, 9.439, 20.498], [2.684, 2.775, 22.411], [4.432, 2.454, 24.23], [4.453, 8.032, 18.657], [7.93, 0.015, 24.18], [9.672, 0.055, 22.22], [7.932, 6.709, 20.324], [7.893, 4.145, 20.579], [0.937, 2.453, 24.229], [2.68, 0.05, 22.219], [2.67, 5.629, 20.118], [9.654, 6.915, 18.427], [6.313, 6.921, 18.418], [2.64, 0.297, 20.161], [4.369, 7.394, 16.676], [2.508, 1.68, 18.565], [7.365, 2.343, 16.002], [0.935, 9.141, 22.703], [9.683, 8.029, 22.416], [6.18, 0.054, 22.22], [0.931, 0.012, 24.173], [4.434, 3.892, 22.703], [2.681, 5.3, 22.218], [7.912, 1.465, 20.416], [9.493, 4.289, 18.598], [6.185, 6.555, 23.805], [6.178, 5.304, 22.218], [6.21, 5.544, 20.086], [2.883, 9.767, 18.288], [0.837, 6.71, 20.271], [4.435, 0.012, 24.176], [6.335, 1.565, 18.448], [6.185, 8.028, 22.416], [6.076, 9.479, 18.527], [9.672, 5.304, 22.219], [4.455, 2.996, 18.853], [0.831, 3.025, 18.768], [9.684, 2.779, 22.416], [2.684, 1.305, 23.803], [0.827, 8.115, 18.727], [4.434, 5.261, 24.174], [0.909, 1.43, 20.38], [9.62, 1.77, 18.536], [0.883, 4.203, 20.499], [9.727, 9.494, 18.633], [4.424, 1.469, 20.206], [4.303, 10.19, 16.159], [7.861, 8.59, 16.811], [10.273, 5.447, 16.545], [9.575, 3.945, 14.669], [2.842, 4.231, 18.731], [6.517, 0.071, 16.511], [8.034, 5.095, 16.186], [2.611, 7.127, 18.654], [4.379, 9.405, 20.505], [3.089, 0.736, 16.936], [8.426, 9.442, 13.446], [6.186, 4.621, 14.553], [0.246, 9.683, 14.939], [7.648, 3.719, 14.918], [3.595, 3.057, 10.49], [4.14, 2.224, 16.832], [1.803, 9.794, 11.888], [6.463, 6.847, 16.08], [0.977, 3.738, 16.979], [6.278, 8.731, 12.258], [2.627, 7.244, 15.169]]}, "notes_on_the_results": {"known_limit": "Where our DFT code holds a lanthanide's 4f shell in the core, it uses pslibrary's PAW files with an added f projector. That projector was set by agreement with VASP, so a repeat in VASP isn't wholly independent. "}, "run_times": ["melt and quench of 2 cells with the learned potential PET-MAD, 64 runs (167 atoms): 3,200 to 5,192 s each on 4 vCPUs (AMD EPYC, Intel Xeon).", "r²SCAN relaxation in our DFT code, 128 runs (167 atoms): 168 to 844 s each on 16 vCPUs (AMD EPYC, Intel Xeon).", "HSE06 single point in our DFT code, 4 runs (167 atoms): 476 to 1,114 s each on 16 vCPUs (AMD EPYC, Intel Xeon)."]}